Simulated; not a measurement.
{"material": "amorphous SiO₂/largely crystalline HfO₂ with an oxide layer of Mg", "family": "dipole layers between amorphous silica and largely crystalline hafnia", "design": {"dopant": "Mg", "codopant": null, "share": 50}, "added_cations_1e14_per_cm2": {"Mg": 7.26}, "method": "Learned potentials made this structure. NEP89 quenched the two films, and PET-MAD relaxed them, and then, with every mass set to 25 u, melted the middle of the stack at 5000 K, held it at 3200 K for 4.5 ps, cooled it to 1400 K in 9 ps and then to 100 K, and relaxed it. r²SCAN at 500 eV (PAW, Γ point, dipole correction) then relaxed it for up to 12 steps, towards 0.12 eV/Å. Atoms tagged 0 stayed where the potentials put them, and those tagged 2 moved as one body. A threshold shift is the vacuum step of a blank, which is the same stack with a layer of HfO₂, less this stack's.", "check_against_measurements": "This method missed its check: for six elements, differences between mean shifts were 0.32 V off, where 0.25 was allowed and predicting no change gives 0.44. That supports a large change's direction, and not its size. The other quantities are unchecked.", "limits": "There is no silicon channel, gate metal or fixed charge, and the layer was put at the interface by hand. The potentials have no explicit long-range electrostatics. PET-MAD's energies favour large dipoles more than r²SCAN's do, so it probably exaggerates differences between layers. The slab's free faces can set its gap.", "note": "This is one small glass. Its step scatters by about 0.8 V from glass to glass, so only the mean of many is a prediction. A state's shares are as the DFT code divides it among the atoms, and another division would give other shares.", "caution": "Some of these results are doubtful; see the notes after them.", "zero_of_the_shifts": "The blank only adds HfO₂ to HfO₂, which should shift nothing, yet its vacuum step lies 0.26 ± 0.05 V from that of the stack with no layer, for an unknown cause. So the zero of these shifts is unsure by about that much, and those from the blank were mostly more negative than the measured ones.", "threshold_shift_of_all_cells_V": {"mean": -0.404, "standard_error": 0.085, "cells": 128, "mean_from_the_stack_with_no_layer": -0.139}, "r2SCAN": {"vacuum_step_hafnia_less_silica_eV": -0.773, "slab_gap_eV": 4.321, "highest_filled_state_shares": {"Si": 0.05, "O": 0.94, "Hf": 0.0, "Mg": 0.01}, "lowest_empty_state_shares": {"Si": 0.02, "O": 0.53, "Hf": 0.35, "Mg": 0.1}, "threshold_shift_V": -0.854, "largest_force_left_eV_per_angstrom": 0.041, "dopants": {"Mg": {"effective_coordination_number": 4.28, "oxygen_bond_angstrom": 2.023, "share_of_its_oxygens_on_Si": 0.48, "share_of_its_oxygens_on_Hf": 0.61}}, "Si_O_Si_bridges": 43, "oxygens_on_one_Si": 10, "O_O_bonds": 0}, "structure_from_the_learned_potentials": {"cell_angstrom": [10.5, 10.5, 28.0], "elements": "Si Si O O Si O O Si O Si Si Si O O O O Si Si O O O O Si O O O O O Si O Si O O O O O Si O Si O Si O O O O O O O O O Si O Si Si Si Si O Si O O O O O Si Si O O O O O O Si O O O O O O Hf O O O O O Hf O O Hf O Hf O O Hf O O O Hf Hf O Hf Hf O O Hf O O O O Hf Hf O Hf Hf Hf O O O O Hf O O O O O O O Hf O Hf Hf O O Hf O O O O Hf Hf Hf O Hf O O O O Mg Mg Mg Mg O Mg O Mg Mg O Mg O O O", "tags": "1001111011100101110100101010010110101001110001111110100011100001001110101122122121122222211111211212222112122221212111122211111121222121212111221111111111111111", "positions_angstrom": [[5.08, 4.648, 14.099], [10.06, 7.42, 6.358], [2.42, 7.739, 7.496], [3.626, 8.033, 9.797], [1.416, 10.041, 13.925], [0.688, 3.374, 9.63], [5.9, 5.651, 10.003], [6.4, 3.985, 6.904], [5.735, 10.035, 10.631], [2.917, 1.386, 11.955], [8.056, 2.49, 11.566], [7.18, 6.887, 6.051], [9.618, 8.591, 7.41], [4.437, 1.728, 11.977], [2.889, 2.609, 8.42], [0.644, 9.49, 9.965], [0.679, 3.435, 11.25], [7.333, 4.922, 9.637], [6.654, 5.325, 5.962], [8.381, 6.191, 12.904], [2.307, 5.9, 5.7], [6.117, 7.909, 5.321], [4.82, 5.064, 11.062], [0.992, 3.598, 6.894], [4.072, 3.993, 10.115], [8.722, 7.001, 5.492], [9.644, 7.904, 11.334], [6.251, 1.048, 8.468], [8.091, 9.01, 7.774], [5.482, 4.702, 12.49], [3.432, 8.661, 8.346], [2.297, 0.798, 10.577], [1.79, 8.625, 14.735], [0.709, 1.144, 8.342], [7.458, 3.673, 10.647], [4.889, 4.062, 7.474], [8.303, 7.035, 11.529], [2.571, 5.163, 8.175], [4.986, 8.916, 5.946], [1.809, 7.886, 11.729], [1.585, 0.14, 9.309], [9.668, 2.901, 11.785], [0.806, 8.001, 5.454], [0.138, 6.085, 7.118], [6.625, 2.439, 6.323], [6.241, 10.04, 13.244], [7.844, 1.145, 10.708], [4.492, 3.164, 14.365], [0.697, 4.904, 11.938], [8.361, 6.06, 10.177], [3.344, 7.654, 11.319], [2.778, 10.134, 8.339], [0.462, 8.782, 11.422], [1.266, 2.675, 8.229], [3.678, 4.028, 8.54], [6.469, 0.862, 6.843], [3.553, 6.036, 11.514], [5.887, 9.127, 11.981], [7.416, 2.45, 13.032], [7.447, 4.266, 8.103], [7.717, 10.283, 6.787], [4.834, 8.659, 7.552], [3.55, 8.438, 5.259], [6.885, 0.244, 9.758], [1.484, 5.181, 6.949], [7.299, 7.582, 7.537], [1.907, 2.731, 12.086], [7.87, 9.546, 9.259], [2.653, 0.28, 13.158], [5.354, 0.035, 5.918], [6.987, 7.975, 11.649], [2.321, 7.546, 5.881], [2.602, 7.829, 19.154], [5.48, 2.831, 18.354], [3.58, 4.408, 22.69], [6.025, 7.903, 22.737], [5.345, 6.222, 18.29], [6.345, 6.151, 20.925], [7.462, 0.903, 21.205], [2.114, 6.623, 16.811], [3.624, 6.148, 20.729], [10.099, 0.935, 18.602], [9.817, 9.702, 16.665], [8.879, 9.65, 20.728], [7.462, 4.402, 21.211], [8.833, 7.903, 22.686], [3.579, 0.904, 22.68], [2.213, 7.9, 21.207], [6.02, 0.898, 22.73], [0.043, 4.585, 16.047], [1.516, 4.379, 14.8], [6.554, 1.193, 15.368], [8.903, 9.71, 18.482], [3.9, 5.774, 14.334], [8.826, 0.905, 22.682], [6.822, 7.847, 15.356], [0.595, 8.063, 16.588], [10.127, 6.15, 22.314], [7.168, 9.746, 17.209], [2.214, 4.402, 21.211], [4.878, 9.648, 22.309], [6.344, 2.653, 20.923], [1.099, 9.651, 20.927], [6.152, 4.529, 17.431], [10.178, 2.64, 16.715], [6.024, 4.398, 22.741], [9.065, 4.3, 14.776], [8.872, 2.656, 20.729], [4.876, 6.149, 22.317], [2.21, 0.903, 21.21], [3.623, 2.659, 20.731], [8.915, 6.208, 18.647], [7.465, 7.9, 21.211], [3.486, 2.606, 18.532], [1.094, 6.15, 20.92], [2.399, 0.922, 19.129], [4.066, 4.432, 17.086], [7.603, 7.952, 19.027], [9.061, 2.779, 18.492], [8.831, 4.408, 22.687], [3.626, 9.648, 20.725], [1.093, 2.651, 20.92], [4.61, 0.541, 17.884], [4.386, 8.336, 17.049], [2.49, 4.347, 19.106], [10.093, 4.66, 18.163], [0.833, 0.935, 16.902], [7.667, 1.01, 19.008], [10.126, 9.65, 22.316], [3.316, 6.057, 18.402], [0.775, 7.898, 22.737], [0.769, 0.903, 22.738], [4.875, 2.651, 22.316], [1.853, 9.65, 17.234], [0.774, 4.399, 22.737], [7.644, 4.435, 19.106], [3.582, 7.902, 22.679], [3.338, 9.624, 18.505], [10.124, 2.651, 22.314], [6.337, 7.821, 17.278], [2.422, 2.223, 16.856], [6.388, 1.194, 17.397], [6.349, 9.649, 20.917], [8.872, 6.153, 20.728], [10.124, 7.855, 18.424], [7.605, 6.076, 17.095], [7.974, 6.226, 14.972], [7.012, 9.763, 14.999], [3.074, 3.544, 15.614], [2.291, 5.069, 13.115], [9.949, 6.573, 15.858], [7.671, 2.915, 14.974], [4.431, 8.398, 12.245], [9.534, 4.675, 12.947], [5.602, 1.52, 13.483], [6.358, 4.768, 15.144], [3.367, 7.438, 15.42], [0.326, 9.736, 12.724], [7.614, 2.948, 17.013], [0.803, 0.617, 14.943]]}, "structure_after_r2SCAN": {"cell_angstrom": [10.5, 10.5, 28.0], "elements": "Si Si O O Si O O Si O Si Si Si O O O O Si Si O O O O Si O O O O O Si O Si O O O O O Si O Si O Si O O O O O O O O O Si O Si Si Si Si O Si O O O O O Si Si O O O O O O Si O O O O O O Hf O O O O O Hf O O Hf O Hf O O Hf O O O Hf Hf O Hf Hf O O Hf O O O O Hf Hf O Hf Hf Hf O O O O Hf O O O O O O O Hf O Hf Hf O O Hf O O O O Hf Hf Hf O Hf O O O O Mg Mg Mg Mg O Mg O Mg Mg O Mg O O O", "tags": "1001111011100101110100101010010110101001110001111110100011100001001110101122122121122222211111211212222112122221212111122211111121222121212111221111111111111111", "positions_angstrom": [[4.961, 4.776, 13.961], [10.06, 7.42, 6.358], [2.42, 7.739, 7.496], [3.63, 8.061, 9.796], [1.319, 10.196, 13.806], [0.645, 3.4, 9.575], [5.874, 5.7, 9.896], [6.4, 3.985, 6.904], [5.674, 10.035, 10.555], [2.883, 1.46, 11.886], [8.035, 2.525, 11.508], [7.18, 6.887, 6.051], [9.618, 8.591, 7.41], [4.408, 1.765, 11.821], [2.889, 2.609, 8.42], [0.644, 9.429, 9.863], [0.629, 3.476, 11.187], [7.323, 4.975, 9.597], [6.654, 5.325, 5.962], [8.316, 6.234, 12.808], [2.307, 5.9, 5.7], [6.117, 7.909, 5.321], [4.809, 5.138, 10.98], [0.992, 3.598, 6.894], [4.081, 4.007, 10.101], [8.722, 7.001, 5.492], [9.589, 7.975, 11.323], [6.251, 1.048, 8.468], [8.091, 9.01, 7.774], [5.496, 4.848, 12.4], [3.432, 8.661, 8.346], [2.205, 0.791, 10.576], [1.634, 8.764, 14.584], [0.709, 1.144, 8.342], [7.47, 3.744, 10.619], [4.889, 4.062, 7.474], [8.248, 7.097, 11.456], [2.571, 5.163, 8.175], [4.986, 8.916, 5.946], [1.763, 7.904, 11.713], [1.566, 0.124, 9.282], [9.649, 2.903, 11.738], [0.806, 8.001, 5.454], [0.138, 6.085, 7.118], [6.625, 2.439, 6.323], [6.218, 10.132, 13.126], [7.812, 1.172, 10.671], [4.338, 3.297, 14.146], [0.606, 4.968, 11.805], [8.335, 6.138, 10.1], [3.304, 7.696, 11.304], [2.778, 10.134, 8.339], [0.43, 8.814, 11.351], [1.266, 2.675, 8.229], [3.678, 4.028, 8.54], [6.469, 0.862, 6.843], [3.507, 6.074, 11.414], [5.832, 9.164, 11.925], [7.364, 2.518, 12.951], [7.447, 4.266, 8.103], [7.717, 10.283, 6.787], [4.834, 8.659, 7.552], [3.55, 8.438, 5.259], [6.866, 0.242, 9.746], [1.484, 5.181, 6.949], [7.299, 7.582, 7.537], [1.896, 2.82, 11.992], [7.867, 9.55, 9.257], [2.626, 0.422, 13.145], [5.354, 0.035, 5.918], [6.913, 8.003, 11.576], [2.321, 7.546, 5.881], [2.388, 7.963, 18.908], [5.293, 2.977, 18.148], [3.356, 4.551, 22.449], [5.801, 8.045, 22.497], [5.136, 6.372, 18.049], [6.121, 6.294, 20.685], [7.238, 1.046, 20.965], [1.91, 6.725, 16.594], [3.4, 6.29, 20.489], [9.88, 1.055, 18.388], [9.602, 9.828, 16.422], [8.655, 9.793, 20.488], [7.238, 4.545, 20.971], [8.609, 8.046, 22.446], [3.355, 1.046, 22.44], [1.99, 8.043, 20.967], [5.796, 1.041, 22.49], [-0.062, 4.745, 15.912], [1.363, 4.529, 14.602], [6.397, 1.324, 15.206], [8.701, 9.85, 18.259], [3.784, 5.906, 14.167], [8.603, 1.048, 22.441], [6.685, 7.974, 15.153], [0.406, 8.211, 16.406], [9.903, 6.293, 22.074], [6.971, 9.884, 17.004], [1.99, 4.545, 20.971], [4.654, 9.791, 22.068], [6.12, 2.796, 20.683], [0.875, 9.794, 20.687], [5.97, 4.671, 17.229], [10.041, 2.805, 16.563], [5.8, 4.54, 22.5], [8.946, 4.417, 14.682], [8.648, 2.799, 20.489], [4.652, 6.292, 22.076], [1.986, 1.045, 20.969], [3.399, 2.801, 20.49], [8.722, 6.362, 18.426], [7.241, 8.043, 20.97], [3.303, 2.74, 18.305], [0.87, 6.293, 20.68], [2.153, 1.069, 18.871], [3.88, 4.554, 16.875], [7.387, 8.087, 18.799], [8.874, 2.926, 18.297], [8.607, 4.551, 22.446], [3.402, 9.791, 20.484], [0.869, 2.794, 20.679], [4.404, 0.702, 17.71], [4.201, 8.508, 16.822], [2.27, 4.476, 18.863], [9.907, 4.815, 18.002], [0.669, 1.091, 16.741], [7.456, 1.142, 18.802], [9.902, 9.793, 22.076], [3.118, 6.18, 18.188], [0.551, 8.041, 22.496], [0.546, 1.045, 22.498], [4.652, 2.794, 22.076], [1.654, 9.788, 17.027], [0.55, 4.541, 22.497], [7.441, 4.591, 18.88], [3.359, 8.044, 22.439], [3.138, 9.761, 18.286], [9.9, 2.794, 22.074], [6.147, 7.958, 17.052], [2.26, 2.353, 16.62], [6.185, 1.336, 17.218], [6.126, 9.792, 20.677], [8.649, 6.296, 20.488], [9.925, 8.019, 18.227], [7.416, 6.218, 16.89], [7.846, 6.332, 14.823], [6.976, 9.901, 14.884], [2.914, 3.659, 15.39], [2.194, 5.202, 12.953], [9.766, 6.707, 15.703], [7.572, 3.021, 14.85], [4.376, 8.445, 12.242], [9.477, 4.727, 12.866], [5.532, 1.61, 13.355], [6.213, 4.863, 15.019], [3.195, 7.582, 15.238], [0.307, 9.891, 12.544], [7.442, 3.068, 16.839], [0.635, 0.765, 14.774]]}, "notes_on_the_results": {"known_limit": "The melt's height was fixed by an assumed volume for each oxide, mostly near its crystal's, so the added thickness largely repeats that input, and says little about which volumes suit a glass. Also, the blank's own HfO₂ opens about two Si–O–Si bridges a cell, and leaves about four more oxygens on one Si, so a gain in bridges against the blank needn't mean that a layer makes any. "}, "run_times": ["melt and quench of 2 cells with the learned potential PET-MAD, 64 runs (160 atoms): 1,959 to 4,689 s each on 4 vCPUs (AMD EPYC, Intel Xeon).", "r²SCAN relaxation, 128 runs (160 atoms): 95 to 532 s each on 16 vCPUs (AMD EPYC, Intel Xeon).", "HSE06 single point, 4 runs (160 atoms): 400 to 609 s each on 16 vCPUs (AMD EPYC, Intel Xeon)."]}